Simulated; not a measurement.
{"defect": "Al in place of Ti", "place": "in the electrode's outer plane at interface 1", "stack": "monoclinic HfO₂(010) between TiN(001) electrodes with 7.5 more O per nm²", "series": ["The electrode's outermost Ti site at interface 1, in a stack of monoclinic HfO₂(010) between TiN(001) electrodes with 7.5 more O per nm², by what takes it", "Al in place of Ti, in a stack of monoclinic HfO₂(010) between TiN(001) electrodes with 7.5 more O per nm², by its depth"], "model": "The clean cell has 304 atoms and an area of 107 Å², with sides of 10.6 and 10.7 Å. It repeats the electrode and the oxide with no vacuum, so it's a shorted capacitor with two interfaces, whose outer planes of metal are 21.9 Å apart. The electrode is 5 atomic planes of rock-salt TiN(001). It's strained by +2.5% and −3.0% in the plane, to fit the oxide, which has r²SCAN's lattice. The oxide has 8 O atoms beyond its formula for each interface. From interface 1 to 2, its planes of 8 cations have 16, 16, 16, 16, 16, 16, 16 and 16 O atoms before, between and after them. The learned potential PET-MAD annealed its faces from 2200 K, with springs that kept the electrode whole and the layers from mixing. r²SCAN took the lowest of 3 such stacks, tried 14 local disturbances on it (none of the last round lowered it by over 0.06 eV), and relaxed its atoms and period. It is one model, and a real interface has many structures.", "method": "Plane-wave PAW DFT, with waves that fade out about a cutoff of 510 eV and end at 561, a shifted 2×2×1 k-mesh and 0.2 eV of Gaussian smearing, extrapolated to none. The meta-GGA r²SCAN relaxed all the atoms. The screened hybrid HSE06, the meta-GGA LAK and the GGA PBEsol are single points on its structures. Each functional's last run had a search for lower electronic states, and a free spin unless a note says otherwise. A hybrid gives the oxide the widest gap of these, and is the least suited to the metal. The learned potential PET-MAD relaxed 11 starts at this site. r²SCAN relaxed 3 of the resulting forms. Before r²SCAN's lowest form was chosen, another learned potential relaxed 64 distortions of the best so far, which gave no new form to try. The lattice is the clean stack's. Every formation energy includes r²SCAN's step to a 4×4×1 mesh, which is +0.03 eV. The oxide's band edges are its bulk's in the same functional, lined up by the potential at its inner atoms. The cell is neutral, so any charge on the defect comes from the electrodes, whose Fermi level sets it. Every value is for this cell's 9.4 × 10¹³ defects per cm², with no correction to a lone defect. Inside the oxide that density favours smaller charges, lowers a positive defect's levels and raises a negative one's. No value has vibrations or temperature.", "known_errors": "Against 10 measured barriers for electrons, in stacks with stoichiometric interfaces, HSE06 was 1.34 eV off on average (42% of their size), mostly too low. That failed our check, as it did no better between like cases than predicting no change. Against 8 measured barriers for electrons, in stacks with oxidised interfaces, HSE06 was 0.80 eV off on average (25% of their size), mostly too low. That failed our check, as it did no better between like cases than predicting no change. A defect's shift of the barrier had the measured sign in 9 of 9 cases in HSE06, as a median over sites, though 7 of those medians were under 0.1 eV. No formation energy or size of a shift was checked. Where this model's barriers differ from a real gate's, a defect inside the oxide can take another charge there, and its energy differs by about its charge times that. In r²SCAN, doubling the cell's area (at one k-point) lowered the formation energies of charged defects inside the oxide by 0.07 to 0.21 eV in HfO₂ (four cases, averaging 3.5% of their mean size) and by 0.4 to 0.5 eV in SiO₂ (three, 23%). It moved two in amorphous Al₂O₃ by −0.1 and +0.7 eV, the second of which had rebuilt the small cell's glass, and two at an interface by up to 0.06 eV. A harder search, from other random starts, agreed within 0.02 eV in 22 of 23 sampled cases, and lowered one O vacancy in a glass by 1.4 eV (23%). Both used only PET-MAD. Further starts from another learned potential lowered 5 of 50 cases by over 0.1 eV, by a median of 0.4 eV (19%) and up to 4.8, and the method says whether this case had those. No search annealed, so a lower form can still be missed, above all in a glass.", "notes": ["In HSE06 the spins of far atoms differ from the clean stack's, which adds noise to that energy."], "conventions": "A formation energy exchanges atoms with fcc Al and hcp Ti. A solid element has its r²SCAN structure and no spin, and a hybrid's energy for a metal is a doubtful zero. Edges and peaks count from the Fermi level, and the near atoms' places from the defect, with z rising through the oxide from interface 1 to 2. The barrier runs from the Fermi level to the oxide's conduction edge. The bands' shift fades towards a far electrode because the two are shorted. The barrier's shift follows that of the bands back to the nearer interface, and a positive one raises the electrode's effective work function.", "the_site_in_the_clean_stack_in_r²SCAN": [{"atom": "Ti104", "bonds_angstrom": ["O 1.93", "N 2.07", "N 2.13", "N 2.16", "N 2.16", "N 2.25"], "bader_charge": 2.07}], "formation_energy_eV": {"HSE06": 1.51, "LAK": 1.55, "r²SCAN": 1.55, "PBEsol": 1.66}, "electron_barrier_of_the_clean_interface_eV": {"HSE06": 2.23, "LAK": 2.04, "r²SCAN": 1.93, "PBEsol": 1.67}, "shift_of_that_barrier_eV": {"HSE06": 0.07, "LAK": 0.01, "r²SCAN": 0.01, "PBEsol": 0.01}, "agreement_of_the_functionals": {"formation_energy": "the same sign in all, with a spread of 0.15 eV, or 10% of its mean size", "shift_of_the_barrier": "within 0.02 eV of zero in some, with a spread of 0.06 eV"}, "relaxed_structure": {"r²SCAN": {"bonds_angstrom": {"Al305": {"O290": 1.83, "N98": 2.06, "N97": 2.08, "N100": 2.1, "N101": 2.17}}, "largest_move_of_a_host_atom_angstrom": {"within 5 Å": 0.08, "beyond": 0.01}, "near_atoms_angstrom": {"Al305": [0.0, 0.0, 0.0], "O290": [-0.17, 0.25, 1.81], "N98": [-1.99, 0.37, -0.41], "N97": [0.35, 2.01, -0.42], "N100": [1.99, -0.6, -0.29], "N101": [-0.3, -2.12, -0.37], "N74": [0.06, -0.05, -2.42], "Ti105": [-2.3, -1.75, -0.14], "O125": [0.67, -2.15, 2.03], "Ti103": [2.09, 2.15, 0.64], "Ti115": [-1.73, 2.52, -0.27], "Ti85": [2.11, -0.48, -2.18], "Ti76": [0.4, 2.04, -2.39], "Ti112": [1.76, -2.59, 0.56], "Ti77": [-2.04, 0.36, -2.43], "Ti86": [-0.26, -2.14, -2.39], "O121": [2.32, 0.92, 2.06]}}}, "other_minima_without_the_electronic_search": {"r²SCAN": [{"eV_higher": 0.1, "bonded_to": "two N and two O"}]}, "electrons": {"HSE06": {"oxide_edges_nearest_the_defect_in_the_clean_stack_eV": {"valence": -3.45, "conduction": 2.23}, "bader_charges": {"Al305": 2.52, "O290": -1.48, "N98": -1.82, "N97": -1.8, "N100": -1.72, "N101": -1.77}, "their_changes_from_the_clean_stack": {"O290": -0.17, "N98": -0.13, "N97": -0.11, "N100": -0.11, "N101": -0.09}, "spin_on_the_near_atoms_muB": 0.07, "shift_of_the_oxide's_bands_eV_by_distance_from_that_interface": {"5 Å": 0.06, "8 Å": 0.05, "11 Å": 0.04, "14 Å": 0.02, "17 Å": 0.01}}, "LAK": {"oxide_edges_nearest_the_defect_in_the_clean_stack_eV": {"valence": -2.76, "conduction": 2.04}, "bader_charges": {"Al305": 2.54, "O290": -1.48, "N98": -1.83, "N97": -1.8, "N100": -1.72, "N101": -1.77}, "their_changes_from_the_clean_stack": {"O290": -0.18, "N98": -0.13, "N97": -0.12, "N100": -0.12, "N101": -0.09}, "spin_on_the_near_atoms_muB": 0.0, "shift_of_the_oxide's_bands_eV_by_distance_from_that_interface": {"5 Å": 0.01, "8 Å": 0.01, "11 Å": 0.01, "14 Å": 0.0, "17 Å": 0.0}}, "r²SCAN": {"oxide_edges_nearest_the_defect_in_the_clean_stack_eV": {"valence": -2.65, "conduction": 1.93}, "bader_charges": {"Al305": 2.54, "O290": -1.46, "N98": -1.78, "N97": -1.76, "N100": -1.68, "N101": -1.73}, "their_changes_from_the_clean_stack": {"O290": -0.18, "N98": -0.14, "N97": -0.12, "N100": -0.12, "N101": -0.09}, "spin_on_the_near_atoms_muB": 0.0, "shift_of_the_oxide's_bands_eV_by_distance_from_that_interface": {"5 Å": 0.01, "8 Å": 0.01, "11 Å": 0.01, "14 Å": 0.0, "17 Å": 0.0}}, "PBEsol": {"oxide_edges_nearest_the_defect_in_the_clean_stack_eV": {"valence": -2.3, "conduction": 1.67}, "bader_charges": {"Al305": 2.46, "O290": -1.41, "N98": -1.7, "N97": -1.67, "N100": -1.6, "N101": -1.64}, "their_changes_from_the_clean_stack": {"O290": -0.19, "N98": -0.14, "N97": -0.13, "N100": -0.13, "N101": -0.1}, "spin_on_the_near_atoms_muB": 0.0, "shift_of_the_oxide's_bands_eV_by_distance_from_that_interface": {"5 Å": 0.01, "8 Å": 0.01, "11 Å": 0.01, "14 Å": 0.0, "17 Å": 0.0}}}, "run_times": ["search of the defect's forms with the learned potential PET-MAD (304 atoms): 199 s on 16 vCPUs (AMD EPYC).", "relaxation with r²SCAN, 4 runs (304 atoms): 142 to 421 s each on 16 vCPUs (AMD EPYC).", "single point with r²SCAN, 4 runs (304 atoms): 328 to 1,212 s each on 32 vCPUs (AMD EPYC).", "relaxations with a learned potential, and not DFT (304 atoms): 9 s on one shared H100.", "single point with HSE06, 2 runs (304 atoms): 545 to 862 s each on one H200.", "single point with LAK, 2 runs (304 atoms): 719 to 1,168 s each on 32 vCPUs (AMD EPYC).", "single point with PBEsol, 2 runs (304 atoms): 434 to 613 s each on 32 vCPUs (AMD EPYC)."]}